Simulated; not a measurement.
{"formula": "ZrCoIrIn", "space_group": "F-43m", "property": "surface energy and work function", "of": {"face": "(1 1 0)", "termination": "ZrCoIrIn, with ZrCoIrIn at 2.27 Å beneath it as cut"}, "method": {"name": "r²SCAN on a slab", "program": "dft", "known_error": "In our r²SCAN tests on four faces of Fe and Ni, work functions were 0.25 to 1.0 eV too low, and Fe's mean surface energy matched measurement; other magnets' are untested."}, "notes": ["The slab was started in the crystal's magnetic order, and no other was tried at the face.", "The surface stress is rough: in our test on one face of a metal, it went from 0.8 to 1.9 N/m with the mesh and the thickness.", "The moments are sizes, for each element's outermost atoms, however deep those lie. Each is within a sphere whose radius is about 0.4 of its atom's shortest bond, so a change in that bond at the face changes the value by that alone.", "The cut breaks 13.7 Co–Ir (3.21 Å), 13.7 Zr–In (3.21 Å), 6.9 Co–In (2.78 Å), 6.9 Ir–In (2.78 Å), 6.9 Zr–Co (2.78 Å) and 6.9 Zr–Ir (2.78 Å) bonds per nm², for the two new faces together.", "The slab is bare and stoichiometric. A learned potential (PET-OMat) chose its cut and starting positions, from which r²SCAN relaxed it. A reconstruction may have been missed, and no other thickness was tried.", "The values leave out spin–orbit coupling.", "The remaining notes are on the crystal's structure and ground state.", "r²SCAN can give a metal moments that are too large, or that the real one lacks, and can choose the wrong order."], "structure": {"cell": {"a": 6.424}, "sites": [["Zr", "4a", 0, 0, 0], ["Co", "4c", 0.25, 0.25, 0.25], ["Ir", "4d", 0.75, 0.75, 0.75], ["In", "4b", 0.5, 0.5, 0.5]], "relaxed_in": "r²SCAN", "starting_structure": "a calculated one from the Open Quantum Materials Database", "slab": {"atoms": 24, "thickness_A": 13.6, "surface_cell": {"a": 4.54, "b": 6.42, "gamma": 90.0}}}, "values": {"surface_energy_J_per_m2": 1.85, "work_function_eV": 4.22, "tensile_surface_stress_averaged_over_directions_N_per_m": 3.0, "outer_atoms_move_out_from_slab_middle_A": {"Co": -0.16, "Zr": -0.04, "Ir": -0.15, "In": 0.23}, "moment_within_spheres_of_topmost_atoms_μB": {"Co": 1.63}, "their_moment_within_spheres_in_the_crystal_μB": {"Co": 1.6}}, "ground_state": {"method": "r²SCAN", "program": "dft", "energy_above_hull_meV_per_atom": 0, "magnetic_order": "antiferromagnetic"}, "run_times": {"this_property": ["The learned potential PET-OMat, first guess at the structure, which DFT may not use (8 atoms): 8 s on 4 vCPUs (AMD EPYC).", "The learned potential PET-OMat, screening and relaxations of candidate slabs, 3 runs (at most 96 atoms): from 25 s (1 face) to 1.8 min (8 faces) on 16 vCPUs, summing to 3.0 min.", "r²SCAN relaxation in a fixed cell, 5 runs (spin-polarised, cell with vacuum): from 7.7 min (16 atoms, 64 k-points, 6 steps) to 30 min (32 atoms, 36 k-points, 5 steps) on 16 vCPUs, summing to 1.8 h.", "r²SCAN single point, 9 runs (spin-polarised): from 57 s (8 atoms, 1,584 k-points) to 13 min (32 atoms, 81 k-points, cell with vacuum) on 16 vCPUs, summing to 50 min.", "Together these used 43 vCPU-hours.", "These runs were for 5 cuts of its faces together."]}}